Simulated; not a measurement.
{"formula": "K2NiF6", "space_group": "Fm-3m", "property": "Bader charges", "method": {"name": "r²SCAN+U (U = 2.4 eV on Ni), with Bader's analysis of the density", "program": "our DFT code", "known_error": "In our tests on over 100 crystals, our DFT code's and VASP's mean charges of an element differed by 0.01 e in the median, and by about 0.3 e at most, in perchlorates, where our DFT code's match a calculation with all the electrons."}, "notes": ["A Bader charge is not an oxidation state: in a salt it's usually smaller, and in an alloy it also counts how the atoms share the space.", "Our own script averages the atoms' charges, and gives any maximum of the density on a bond between two like atoms of a non-metal or metalloid to those atoms.", "The remaining notes are on the crystal's structure and ground state.", "In a compound of low-spin Fe, Co or Ni without moments, the gap in r²SCAN+U can be too wide as well as too narrow."], "structure": {"cell": {"a": 8.041}, "sites": [["K", "8c", 0.25, 0.25, 0.25], ["Ni", "4a", 0, 0, 0], ["F", "24e", 0.221, 0, 0]], "relaxed_in": "r²SCAN+U (U = 2.4 eV on Ni)", "starting_structure": "a calculated one from the Materials Project"}, "values": {"mean_charges_e": {"K": 0.91, "Ni": 1.86, "F": -0.61}, "mean_basin_volumes_Å3": {"K": 18.2, "Ni": 6.0, "F": 14.4}}, "ground_state": {"method": "r²SCAN+U", "program": "our DFT code", "energy_above_hull_meV_per_atom": 0, "magnetic_order": "none"}, "run_times": {"this_property": ["Our DFT code, r²SCAN+U single point with Bader charges (9 atoms, 7×7×7 k-mesh): 10 s on 4 vCPUs (AMD EPYC)."]}}